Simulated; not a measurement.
{"formula": "K3NaW2O8", "space_group": "C2/c", "property": "refractive index and optical absorption", "method": {"name": "r²SCAN by independent particles, moved to HSE06's gap, without excitons, local fields, phonons or spin–orbit coupling", "program": "dft", "known_error": "In our tests on 54 crystals with direct gaps over 1.2 eV, it missed the refractive index measured below the gap by 3% on average, while Abbe numbers were about a quarter too high, and absorption near the edge was often only half the measured."}, "notes": ["If p, d or f levels of W form a band edge, spin–orbit coupling mixes them, which can brighten a weak or forbidden transition, though not one that parity forbids.", "The onsets share the error of HSE06's gap. In our tests on 35 oxides of early transition metals to which it gave over 4 eV, HSE06's gap was always wider than the measured one, mostly an edge of absorption, by 1.0 eV on average.", "The remaining notes are on the crystal's structure and ground state.", "In a wide-gap oxide of Ti, V, Nb, Ta, Mo or W, the gap in r²SCAN is typically 0 to 15% below the measured edge of absorption, by our tests."], "structure": {"cell": {"a": 10.406, "b": 6.04, "c": 15.212, "beta": 90.62}, "sites": [["K", "4e", 0, 0.066, 0.25], ["K", "8f", 0.173, 0.4726, 0.9155], ["Na", "4a", 0, 0, 0], ["W", "8f", 0.1613, 0.4751, 0.6391], ["O", "8f", 0.0721, 0.2257, 0.6243], ["O", "8f", 0.0795, 0.3111, 0.0801], ["O", "8f", 0.1759, 0.4401, 0.2505], ["O", "8f", 0.1858, 0.0529, 0.4116]], "relaxed_in": "r²SCAN", "starting_structure": "a measured one from the Crystallography Open Database"}, "values": {"refractive_index_at_long_wavelengths": 1.73, "electronic_permittivity": 2.99, "refractive_index_at_589_nm": 1.75, "refractive_index_at_589_nm_by_polarisation": {"nearly perpendicular to the bc plane": 1.74, "along b": 1.75, "at 6° from c": 1.77}, "birefringence_at_long_wavelengths": 0.023, "birefringence_at_589_nm": 0.024, "abbe_number": 41, "onset_of_direct_absorption_at_1_per_μm_eV": 6.63, "onset_above_band_gap_eV": 0.08, "onset_of_direct_absorption_at_10_per_μm_eV": 6.73, "direct_absorption_at_589_nm_per_μm": 0, "efficiency_of_an_ideal_solar_cell_0.5_μm_thick_by_direct_absorption_percent": 0.0}, "ground_state": {"method": "r²SCAN", "program": "dft", "energy_above_hull_meV_per_atom": 4, "magnetic_order": "none"}, "notes_on_the_results": {"notes": ["Every transition is moved up by 0.94 eV, which makes the least direct gap 6.55 eV, as in HSE06. That is also its band gap.", "The transition across r²SCAN's least direct gap, at Γ, is forbidden or nearly so: its Kane energy 2|p|²/m is under 0.01 eV. The first transition at that point whose mean Kane energy is 1 eV or more lies 0.30 eV higher.", "The polarisations' onsets lie close together: their spread, from where one reaches 1 per μm to where all do, is 0.05 eV.", "Up to 14 eV, the mean ε₂, smoothed by 0.1 eV, has peaks of 6.7 at 7.1 eV, 4.1 at 8.8 eV, 4.7 at 10.3 eV and 4.2 at 11.1 eV."]}, "run_times": {"this_property": ["HSE06 single point with band energies (28 atoms, 9 k-points, bands at 7 k-points): 37 s on 16 vCPUs (AMD EPYC).", "r²SCAN single point with independent-particle optics, 2 runs (28 atoms, 42 k-points): 18 s (1 k-point for the optics, 84 empty bands) and 7.2 min (123 empty bands, k·p interpolation between the k-points) on 16 vCPUs (AMD EPYC).", "Together these used 2.2 vCPU-hours."]}}